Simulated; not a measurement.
{"series": "Sharp joins with AuAl2(110)", "what_changes": "the other conductor, and with it the match of the lattices", "about": "These values are gathered from the members' own records, and the series may have further members that aren't given here. A pair of members is compared in the methods that have both. The methods disagree on it if two put it in opposite orders, each by more than any stated margin, and it's otherwise too close to tell if one is within that margin. Signs are counted likewise. A percentage is null where the mean size is within the margin. Agreement between methods doesn't show that they're right.", "quantities": [{"quantity": "the specific resistance at 300 K, in fΩ m²", "methods_and_checks": ["Landauer transmission at zero bias between perfect leads, by plane-wave DFT, with every method on one structure. The value is 1/G − (1/G₁ + 1/G₂)/2, where G₁ and G₂ are the ballistic conductances of the two leads alone. This method missed its lab check. On sharp joins of 27 pairs of elemental metals, the main method differed from the resistances measured in cold, mostly sputtered multilayers by a factor of 1.8 on average, with 16 too high, and several off by over threefold. A magnet counted by a quarter of the sum of its two spins' resistances. Without the 4 pairs that mix most in those samples the mean factor was 1.6. Where two pairs' measurements differ by over 75%, it ordered them rightly 83% of the time. Through a layer of h-BN it was many orders of magnitude under the one measurement, whose transferred sheet may not have been in clean contact. We found no usable measurement for a conducting liner, a residue or a compound's join."], "members": [{"member": "Cu(111)", "note": "14:3 cells of Cu:AuAl2, with their closest rows 4° apart and strains of up to 1.5%. Other forms, in r²SCAN: 0.663 (0.02 J/m² higher).", "r²SCAN": 0.659, "PBEsol": 0.64, "LAK": 0.659, "PBEsol+SOC": 0.725}, {"member": "Mo(110)", "note": "4:1 cells of Mo:AuAl2, with their closest rows 0° apart and strains of up to 2.4%.", "r²SCAN": 2.27, "PBEsol": 2.24, "LAK": 2.3, "PBEsol+SOC": 2.33}], "agreement": {"margin": 0.02, "all methods": {"on_each_member's_sign": {"agree": 2, "disagree": 0}, "on_each_pair's_order": {"agree": 1, "disagree": 0}}, "PBEsol against r²SCAN": {"on_each_member's_sign": {"agree": 2, "disagree": 0}, "on_each_pair's_order": {"agree": 1, "disagree": 0}, "mean_difference": -0.0245, "mean_absolute_difference_as_percent_of_the_mean_size": 1.7, "mean_absolute_difference_in_changes_between_members_as_percent_of_their_mean_size": 0.7}, "LAK against r²SCAN": {"on_each_member's_sign": {"agree": 2, "disagree": 0}, "on_each_pair's_order": {"agree": 1, "disagree": 0}, "mean_difference": 0.015, "mean_absolute_difference_as_percent_of_the_mean_size": 1.0, "mean_absolute_difference_in_changes_between_members_as_percent_of_their_mean_size": 1.9}, "PBEsol+SOC against r²SCAN": {"on_each_member's_sign": {"agree": 2, "disagree": 0}, "on_each_pair's_order": {"agree": 1, "disagree": 0}, "mean_difference": 0.063, "mean_absolute_difference_as_percent_of_the_mean_size": 4.3, "mean_absolute_difference_in_changes_between_members_as_percent_of_their_mean_size": 0.4}}}, {"quantity": "the work of adhesion (the least, where several interfaces were parted), in J/m²", "methods_and_checks": ["Plane-wave DFT, at 0 K, with the other methods as single points. Works of adhesion missed our lab check, on 12 similar pairs, nearly all with Cu. Clean cells at 0 K differed from the measurements, most of which were made hot, by 99% of their size on average (10 too high)."], "members": [{"member": "Cu(111)", "note": "14:3 cells of Cu:AuAl2, with their closest rows 4° apart and strains of up to 1.5%.", "r²SCAN": 2.52, "PBEsol": 2.64, "RPBE": 1.87}, {"member": "Mo(110)", "note": "4:1 cells of Mo:AuAl2, with their closest rows 0° apart and strains of up to 2.4%.", "r²SCAN": 3.6, "PBEsol": 3.71, "RPBE": 3.01}], "agreement": {"margin": 0.05, "all methods": {"on_each_member's_sign": {"agree": 2, "disagree": 0}, "on_each_pair's_order": {"agree": 1, "disagree": 0}}, "PBEsol against r²SCAN": {"on_each_member's_sign": {"agree": 2, "disagree": 0}, "on_each_pair's_order": {"agree": 1, "disagree": 0}, "mean_difference": 0.115, "mean_absolute_difference_as_percent_of_the_mean_size": 3.8, "mean_absolute_difference_in_changes_between_members_as_percent_of_their_mean_size": 0.9}, "RPBE against r²SCAN": {"on_each_member's_sign": {"agree": 2, "disagree": 0}, "on_each_pair's_order": {"agree": 1, "disagree": 0}, "mean_difference": -0.62, "mean_absolute_difference_as_percent_of_the_mean_size": 20.3, "mean_absolute_difference_in_changes_between_members_as_percent_of_their_mean_size": 5.6}}}]}